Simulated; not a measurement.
{"formula": "La3Pd3Ge8", "space_group": "C2/m", "property": "orbital make-up of the electronic states", "method": {"name": "r²SCAN, with Löwdin's projections of the states", "program": "our DFT code", "known_error": "In our tests on 61 crystals, our DFT code and VASP agreed within 0.05 eV on a centre and 1 point on a share nine times in ten, but another choice of orbitals often changes a share by 10 to 60% of itself, and typically moves a centre by 0.1 eV, or by 0.3 for an early metal's d and 0.7 for a metal's p."}, "notes": ["Our DFT code projects the states on free atoms' orbitals, made orthogonal by Löwdin's method, and our own script averages over energy, so counts and shares are approximate.", "A shell's centre is the mean energy of the middle 80% of its filled states, over all its element's atoms, and its marks are the means around their 10% and 90% points. Its count includes its share of the bonds, so a formally empty shell has one too.", "Energies are from the Fermi level, and states are counted down to −12 eV, or −17 for La 5d, Ge 4s and Ge 4p. A shell may have gaps between its marks, so its centre is a mean and needn't be a level. Weight in a distant band can pull a mark far out, and the centre too.", "Densities of states are of both spins, and are converged to about 5%, except beside narrow peaks and in dips. Those at the Fermi level are averaged over about 0.1 eV, so beside a steep edge they take in its tail.", "The rest of the states lies in shells that aren't named, such as most elements' outer s, or in no orbital, as between the atoms. Most metals' empty p shells aren't projected on, so their neighbours' counts and shares take in part of that weight.", "The d shell of La is wide enough to take in part of the neighbours' states, so its weight in the filled states and at the Fermi level can be too high.", "The f shell of La is empty in the free atom, so its count is mixed in from other states, and its weight in the filled states and at the Fermi level depends much on the projection."], "values": {"filled_shells": {"La 5d": {"electrons_per_atom": 2.1, "centre_eV": -2.78, "lower_mark_eV": -8.5, "upper_mark_eV": -0.5}, "La 4f": {"electrons_per_atom": 0.2, "centre_eV": -1.58, "lower_mark_eV": -5.4, "upper_mark_eV": -0.2}, "Pd 4d": {"electrons_per_atom": 9.2, "centre_eV": -3.65, "lower_mark_eV": -5.2, "upper_mark_eV": -2.0}, "Ge 4s": {"electrons_per_atom": 1.4, "centre_eV": -8.4, "lower_mark_eV": -11.1, "upper_mark_eV": -2.8}, "Ge 4p": {"electrons_per_atom": 2.6, "centre_eV": -3.07, "lower_mark_eV": -7.1, "upper_mark_eV": -0.6}}, "states_at_the_fermi_level_per_eV_per_atom": 0.36, "mean_states_per_eV_per_atom_in_ranges_from_the_fermi_level": {"−1.5 to 0 eV": 0.5, "−0.3 to 0 eV": 0.43, "0 to 0.3 eV": 0.31, "0 to 1.5 eV": 0.4}, "shares_at_the_fermi_level_percent": {"Ge 4p": 48, "La 5d": 19, "Pd 4d": 13, "Ge 4s": 9, "La 4f": 6, "the rest": 5}, "states_at_the_fermi_level_per_eV_per_atom_of_its_element": {"La 5d": 0.32, "La 4f": 0.1, "Pd 4d": 0.21, "Ge 4s": 0.057, "Ge 4p": 0.3}}, "structure": {"cell": {"a": 16.906, "b": 4.305, "c": 8.858, "beta": 114.15}, "sites": [["La", "2a", 0, 0, 0], ["La", "4i", 0.284, 0, 0.3153], ["Pd", "2c", 0, 0, 0.5], ["Pd", "4i", 0.3579, 0, 0.0083], ["Ge", "4i", 0.119, 0, 0.4077], ["Ge", "4i", 0.1873, 0, 0.9072], ["Ge", "4i", 0.3723, 0, 0.741], ["Ge", "4i", 0.4801, 0, 0.3023]], "relaxed_in": "r²SCAN", "starting_structure": "a calculated one from the Alexandria database"}, "ground_state": {"method": "r²SCAN", "program": "our DFT code", "energy_above_hull_meV_per_atom": 109, "magnetic_order": "none"}, "notes_on_the_results": {"notes": ["Within 1.5 eV of the Fermi level the density of states, per eV and atom and averaged over about 0.1 eV, is highest (0.84) at the upper end of that range. Within 1.5 eV of the Fermi level it is lowest (0.28) at +1.20 eV."]}, "run_times": {"this_property": ["Our DFT code, r²SCAN single point with density of states (14 atoms, 405 k-points, 2,048-point k-mesh for the density of states): 4.8 min on 16 vCPUs (Intel Xeon)."]}}